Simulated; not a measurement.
{"formula": "RbFeCrF6", "space_group": "C2", "property": "band gap", "method": {"name": "HSE06, without phonons or spin–orbit coupling", "program": "dft", "known_error": "In our tests on 44 magnetic insulators of 3d metals, HSE06 missed the measured gap, mostly an edge of absorption, by 0.7 eV on average, and was usually too wide."}, "notes": ["The least direct gap is taken within one spin.", "HSE06's band edges were sought on its k-mesh, at points where the ground state's bands lie at or near their edges, and where its own levels pointed to a narrower gap. So a place that symmetry doesn't fix is usually taken from those bands, and is only rough.", "Excitations within a partly filled d shell can absorb light far below this gap.", "Coordinates of k are in the reciprocal axes of the conventional cell.", "The remaining notes are on the crystal's structure and ground state.", "The crystal's structure is within 0.1 Å of space group P312.", "r²SCAN+U can choose the wrong magnetic order, or give one to a crystal that really has none.", "With a U, an order of the d orbitals can distort a crystal far more than it really does."], "caution": "The crystal's structure or ground state is in some doubt; see the notes after the results.", "values": {"band_gap_eV": 3.51, "gap_type": "between opposite spins", "valence_top_at": "zone-boundary point k = (0, 1, 0.5)", "conduction_bottom_at": "near k = (0.62, 0.04, 0.25)", "least_direct_gap_eV": 4.24, "least_direct_gap_at": "zone-boundary point k = (0, 1, 0)", "sizes_of_the_largest_moments_within_atomic_spheres_μB": {"Fe": 3.51, "Cr": 2.43}}, "structure": {"cell": {"a": 5.349, "b": 9.35, "c": 6.036, "beta": 90.08}, "sites": [["Rb", "2a", 0, 0, 0], ["Fe", "2b", 0, 0.6664, 0.5], ["Cr", "2b", 0, 0.334, 0.5], ["F", "4c", 0.1233, 0.4901, 0.3231], ["F", "4c", 0.1653, 0.1953, 0.3197], ["F", "4c", 0.1989, 0.8205, 0.3271]], "relaxed_in": "r²SCAN+U (U = 2.5 eV on Fe and 1 eV on Cr)", "starting_structure": "a calculated one from the Alexandria database"}, "ground_state": {"method": "r²SCAN+U", "program": "dft", "energy_above_hull_meV_per_atom": 22, "band_gap_eV": 2.65, "magnetic_order": "ferromagnetic", "kind_of_order_is_decided_in_this_method": false}, "notes_on_the_results": {"notes": ["The valence top is in the minority spin, and the conduction bottom in the other.", "The remaining notes are on the crystal's structure and ground state.", "The crystal's relaxation began in space group P312 with 9 atoms in the primitive cell, and didn't keep that symmetry.", "The crystal lies 22 meV per atom above another structure of this formula, one built by analogy with a form of RbCoCrF₆, in space group Imma.", "The magnetic order is undecided, since the lowest states are too close to rank with confidence."]}, "run_times": {"this_property": ["HSE06 single point with band energies (9 atoms, 48 k-points, bands at 6 k-points, spin-polarised): 21 s on 16 vCPUs (AMD EPYC)."]}}